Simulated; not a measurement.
{"fragment": "CH3CH(CH2)NCHCH", "formula": "C5H8N", "face": "NiSi(010)", "about": "Part of a network of reactions for the thermal atomic layer deposition of NiSi on itself. The slab was cut from the crystal at rev-vdW-DF2's lattice (a = 5.156, b = 3.364, c = 5.600 Å), and is 6.7 Å thick, with its lowest 40% of atoms held and Ni and Si outermost. In rev-vdW-DF2 its surface energy is 16% above that of the lowest face that was tried, (111), at chemical potentials midway between those of the film's equilibria with its two neighbouring solids. In rev-vdW-DF2's tests of this slab with Cl, CO and an adatom, a finer k-mesh than the energies' moved an energy of adsorption by up to 0.01 eV (0.9%), a wider cell (where the site was the same) by 0.05 eV (3.9%), and more held layers by 0.03 eV (2.3%), where the percentages are of those energies' mean size. Large adsorbates in the wide cell also shift the top atoms sideways, by up to 0.5 Å, which those tests don't cover. ", "method": "Plane-wave PAW DFT. rev-vdW-DF2 made the structures and vibrations, from starts that learned potentials proposed, and r²SCAN+rVV10, optB88-vdW and RPBE are single points on those structures. optB88-vdW is close kin to rev-vdW-DF2, so their agreement shows little, and RPBE has no dispersion, so it binds large fragments too weakly. A star marks what is adsorbed. Each fragment is alone in its cell on a clean face, where a film that grows is crowded and rough. Energies are electronic, with no zero-point energy unless they say so. The slab is Ni40Si40, with its lowest 32 atoms held, in a cell of 1.16 nm² by 25 Å, with a dipole correction. Its k-mesh is 2×2 shifted for structures and 3×3 shifted for energies, which are extrapolated from a Gaussian smearing of 0.2 eV. Each energy had a search for lower electronic states. rev-vdW-DF2's also tested for a magnet, and the other methods have spin only where it found one. Free molecules and solids were relaxed in rev-vdW-DF2 too, in cells and meshes of their own, and each method has one cutoff for them and the slab. Atoms count as bonded within 1.22 times the sum of their covalent radii plus 0.1 Å, and hollows of different stacking aren't told apart. Wavenumbers are with the slab held still, so by the reduced mass the stretch of a bond to one of its atoms is too low, by up to about half where that atom is much the lighter.", "search": "The learned potential PET-MAD relaxed 112 starts, which were made by docking it at random sites. It then tried 96 changes to the lowest. Another learned potential relaxed 144 more starts. DFT relaxed 5 of the proposed structures.", "known_errors": ["Against 9 binding energies of H, O and small molecules on Ru, Rh and Ir, derived from measurements, the mean absolute error was 0.33 eV (29% of the mean size) in rev-vdW-DF2, 0.49 (43%) in r²SCAN+rVV10, 0.33 (29%) in optB88-vdW and 0.29 (25%) in RPBE. In rev-vdW-DF2, all of them were too strong. RPBE's error is mostly that of NH₃ and two alkanes, which it binds too weakly or not at all. In rev-vdW-DF2, 7 differences between them of over 0.2 eV (0.61 on average) were 25% off, and 100% had the right sign. So rev-vdW-DF2 missed our pass mark (0.2 eV and 25%, with differences under 50% off and 85% right in sign). Trends between faces are barely tested. No measured case had a halogen, a precursor or a large ligand, or was on Mo or a compound.", "A random 75 early fragments were searched again, about three times as hard and from another seed. In rev-vdW-DF2 that found a state over 0.1 eV lower (3% of a mean formation energy) in 6 of them, by at most 0.8 eV. The larger ones among them had had about 50 to 65 starts on PET-MAD, where later ones have 112."], "first_starts_that_became_something_else_on_PET-MAD": {"cyclo[CH(CH3)CH2N(CHCH)]*": 11, "cyclo[CH(CH3)CH2CHCHN]*": 6, "CH3CH(CH2)NCCH* + H*": 3, "cyclo[CH(CH3)CH2N(CCH)]* + H*": 1, "others": 1}, "formation_energy_eV": {"reaction": "5 CH4(g) + NH3(g) → CH3CH(CH2)NCHCH* + 7.5 H2(g)", "rev-vdW-DF2": 3.12, "r²SCAN+rVV10": 3.33, "optB88-vdW": 3.07, "RPBE": 5.21, "range": "2.14 eV, 58% of their mean size (0.26 eV without RPBE)", "signs": "agree"}, "in_rev-vdW-DF2": {"bonded": "C to 1 Ni and 1 Si; N to 1 Si; C to 1 Si", "bonds_to_the_slab_Å": {"C1–Si(s)": [1.85], "C1–Ni(s)": [2.26], "N5–Si(s)": [1.8], "C8–Si(s)": [1.94]}, "own_bonds_Å": {"C1–C3": 1.39, "C3–N5": 1.34, "N5–C6": 1.49, "C6–C8": 1.53, "C6–C11": 1.52}, "bader_charge_e": -1.94, "bader_charges_e": {"C1": -0.81, "C3": 0.47, "N5": -1.44, "C6": 0.32, "C8": -0.63, "C11": 0.03}, "work_function_eV": {"clean": 5.01, "with_it": 4.19}, "d_band_centre_of_the_bonded_atoms_when_clean_eV": -1.77, "largest_move_of_a_slab_atom_Å": 0.18, "poses_and_their_eV_above_it_on_the_structures_mesh": [["C to 1 Ni and 1 Si; N to 1 Si; C to 1 Si", 0.0], ["C to 1 Si (×2); N to 1 Si", 0.14], ["C to 1 Ni and 1 Si; N to 1 Si; C to 1 Si", 0.2], ["C to 1 Si (×2); N to 1 Si", 0.24]], "structure_Å": "C1 0.00 0.00 1.64; H2 0.67 -0.51 2.34; C3 -0.57 1.17 2.15; H4 -0.18 1.53 3.11; N5 -1.57 1.89 1.63; C6 -1.90 3.20 2.26; H7 -2.83 3.55 1.73; C8 -0.80 4.22 1.96; H9 -1.12 5.22 2.29; H10 0.11 3.96 2.53; C11 -2.26 3.08 3.73; H12 -1.39 2.81 4.35; H13 -3.05 2.32 3.88; H14 -2.63 4.05 4.10; Si(s) -0.20 -0.78 -0.02; Ni(s) 1.33 0.92 0.06; Si(s) -2.29 1.78 -0.02; Si(s) -0.20 4.38 0.13"}, "run_times": ["a search for a fragment's poses with the learned potential PET-MAD (94 atoms): 1,103 s on 16 vCPUs (Intel Xeon).", "relaxations with a learned potential, and not DFT (94 atoms): 24 s on one shared H100.", "rev-vdW-DF2 relaxation of a slab, 6 runs (80 to 94 atoms): 40 to 278 s each on 16 vCPUs (AMD EPYC, Intel Xeon).", "rev-vdW-DF2 single point on a slab, with a search for lower electronic states, 3 runs (80 to 94 atoms): 38 to 1,542 s each on 16 vCPUs (Intel Xeon).", "r²SCAN+rVV10 single point on a slab, with a search for lower electronic states, 2 runs (80 to 94 atoms): 143 to 477 s each on 16 vCPUs (AMD EPYC, Intel Xeon).", "optB88-vdW single point on a slab, with a search for lower electronic states, 2 runs (80 to 94 atoms): 35 to 303 s each on 16 vCPUs (AMD EPYC, Intel Xeon).", "RPBE single point on a slab, with a search for lower electronic states, 2 runs (80 to 94 atoms): 28 to 49 s each on 16 vCPUs (AMD EPYC, Intel Xeon).", "rev-vdW-DF2 force constants of an adsorbate by finite differences in the DFT code, 3 runs (94 atoms): 402 to 1,354 s each on 16 vCPUs (AMD EPYC, Intel Xeon)."]}